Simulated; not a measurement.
{"formula": "WOF4", "space_group": "I4", "property": "second-order optical susceptibility", "method": {"name": "r²SCAN perturbation theory to third order, for the electrons at low frequency with the ions held, on the structure from r²SCAN+rVV10", "program": "The DFT code, with our own scripts for the figures over directions", "known_error": "In our tests on 17 crystals with gaps over 1.5 eV in r²SCAN, a main entry was typically 15% from the one measured with infrared light and at worst 3 times it, in NaNO₂, and small entries were far rougher."}, "notes": ["The response has local fields but no excitons, and keeps r²SCAN's own gap, which is about 5.0 eV on its k-mesh, though a mesh can miss the band edges.", "d is half of χ⁽²⁾, in Voigt's notation with x, y and z along a, b and c. Symmetry, and Kleinman's at low frequency, gives the entries that aren't listed, and all change sign in the inverted crystal.", "A powder's d is Kurtz and Perry's root mean square over orientations, which ignores phase matching. The largest d is a size, without its sign.", "Miller's ratio is the powder's d over the cube of the mean linear susceptibility.", "The values leave out spin–orbit coupling.", "The remaining notes are on the crystal's structure and ground state.", "In a wide-gap oxide of Ti, V, Nb, Ta, Mo or W, the gap in r²SCAN+rVV10 is typically 0 to 15% below the measured edge of absorption, by our tests.", "With spin–orbit coupling a gap in r²SCAN+rVV10 is usually too narrow, so it needn't be nearer the real one than the gap without."], "structure": {"cell": {"a": 6.317, "c": 3.955}, "sites": [["W", "2a", 0, 0, 0], ["O", "2a", 0, 0, 0.4346], ["F", "8c", 0.0857, 0.2746, 0.9186]], "relaxed_in": "r²SCAN+rVV10", "starting_structure": "a calculated one from the Materials Project"}, "values": {"powder_d_pm_per_V": 3.23, "largest_d_with_pump_and_harmonic_polarised_alike_pm_per_V": 6.45, "light_polarised_for_that_d": "along c", "d_pm_per_V": {"d33": -6.45, "d31": -1.11}, "refractive_indices_for_light_polarised": {"across c": 1.567, "along c": 1.763}, "miller_ratio_pm_per_V": 0.69}, "ground_state": {"method": "r²SCAN+rVV10", "program": "dft", "energy_above_hull_meV_per_atom": 0, "magnetic_order": "none"}, "run_times": {"this_property": ["r²SCAN DFPT Raman tensors and χ⁽²⁾ with their ground state (6 atoms, 4×4×4 k-mesh, 7×7×7 k-mesh for the density and further k-points of its own for the field's response): 25 s on 16 vCPUs (AMD EPYC)."]}}